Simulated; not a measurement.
{"formula": "RhGeTe3", "space_group": "R-3", "property": "spin–orbit splittings at the band edges", "method": {"name": "r²SCAN with spin–orbit coupling", "program": "dft", "known_error": "In our tests on 11 semiconductors with no atom heavier than tellurium, r²SCAN's split-off energies were typically 5% under the measured ones (in Carrier and Wei, arXiv:cond-mat/0403409), while its gaps are usually too narrow, and its spin splittings have had only one test against measurement (Sakano et al., arXiv:1205.3005)."}, "notes": ["The bands, and so the gap, were made self-consistent with spin–orbit coupling, with no atom moved.", "The crystal has an inversion, which with time reversal keeps every level twofold, so no band's spins are split.", "Coordinates of k are in the reciprocal axes of the conventional cell.", "The remaining notes are on the crystal's structure and ground state.", "With spin–orbit coupling a gap in r²SCAN+rVV10 is usually too narrow, so it needn't be nearer the real one than the gap without."], "caution": "Some of these results are doubtful; see the notes after them.", "structure": {"cell": {"a": 6.815, "c": 19.986}, "sites": [["Rh", "6c", 0, 0, 0.1652], ["Ge", "6c", 0, 0, 0.4403], ["Te", "18f", 0.0042, 0.3801, 0.4192]], "relaxed_in": "r²SCAN+rVV10", "starting_structure": "a calculated one from the Alexandria database"}, "values": {"r²SCAN_gap_without_the_coupling_eV": 0.32, "r²SCAN_gap_with_the_coupling_eV": 0.13, "valence_top_at": "Γ", "conduction_bottom_at": "near k = (0.17, 0.23, 1.2)", "valence_spin_splitting_meV": 0, "valence_spin_splitting_coefficient_α_eV_Å": 0, "conduction_spin_splitting_meV": 0, "conduction_spin_splitting_coefficient_α_eV_Å": 0}, "ground_state": {"method": "r²SCAN+rVV10", "program": "dft", "energy_above_hull_meV_per_atom": 26, "magnetic_order": "none"}, "notes_on_the_results": {"notes": ["In so narrow a gap the coupling may have inverted the bands, which this calculation doesn't check.", "Without the coupling, neither edge is a threefold level that lies clear of the other bands, so no split-off energy is given.", "The remaining notes are on the crystal's structure and ground state.", "In r²SCAN+rVV10, a gap as narrow as this crystal's is often half the real one, or less."]}, "run_times": {"this_property": ["r²SCAN single point, 2 runs (10 atoms): 9 s (50 k-points) and 17 s (196 k-points) on 4 vCPUs (AMD EPYC).", "r²SCAN single point with band energies (10 atoms, 98 k-points, bands at 91 k-points): 9 s on 16 vCPUs (AMD EPYC).", "r²SCAN single point with band energies, 4 runs (10 atoms, 98 k-points): from 13 s (bands at 15 k-points) to 21 s (bands at 45 k-points) on 4 vCPUs (AMD EPYC), summing to 65 s.", "r²SCAN+SOC single point with band energies (10 atoms, 4×4×4 k-mesh, with a search for the band edges over many further k-points): 20 s on 16 vCPUs (AMD EPYC).", "Together these used 14 vCPU-minutes."]}}